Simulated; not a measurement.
{"formula": "Ag2CuPt2O6", "space_group": "C2/m", "property": "refractive index and optical absorption", "method": {"name": "r²SCAN by independent particles, moved to HSE06's gap, without excitons, local fields, phonons or spin–orbit coupling", "program": "dft", "known_error": "We have no test on magnets, and in our tests on 54 other crystals with direct gaps over 1.2 eV, it missed the refractive index measured below the gap by 3% on average."}, "notes": ["The onsets share the error of HSE06's gap. In our tests on nine magnetic oxides of copper, HSE06's gap was always wider than the measured one, by 1.4 eV on average.", "The remaining notes are on the crystal's structure and ground state.", "r²SCAN binds monovalent Cu in oxides too weakly against divalent Cu and the metal, by about 0.1 eV for each Cu atom in our test against measurement. So it makes Cu₂O unstable against CuO and Cu, though the real one is stable.", "r²SCAN can choose the wrong magnetic order, or give one to a crystal that really has none."], "caution": "Some of these results are doubtful; see the notes after them.", "values": {"refractive_index_at_long_wavelengths": 2.35, "electronic_permittivity": 5.53, "refractive_index_at_589_nm": 2.47, "refractive_index_at_589_nm_by_polarisation": {"nearly perpendicular to the ab plane": 2.33, "along b": 2.51, "at 3° from a": 2.57}, "birefringence_at_long_wavelengths": 0.204, "birefringence_at_589_nm": 0.241, "abbe_number": null, "onset_of_direct_absorption_at_1_per_μm_eV": 2.8, "onset_above_band_gap_eV": 0.33, "onset_of_direct_absorption_at_10_per_μm_eV": 3.75, "direct_absorption_at_589_nm_per_μm": 0, "efficiency_of_an_ideal_solar_cell_0.5_μm_thick_by_direct_absorption_percent": 5.2}, "structure": {"cell": {"a": 5.28, "b": 9.412, "c": 7.06, "beta": 118.54}, "sites": [["Ag", "4g", 0, 0.3208, 0], ["Cu", "2c", 0, 0, 0.5], ["Pt", "4h", 0, 0.3362, 0.5], ["O", "4i", 0.2317, 0, 0.3474], ["O", "8j", 0.2741, 0.1741, 0.6635]], "relaxed_in": "r²SCAN", "starting_structure": "a calculated one from the Alexandria database"}, "ground_state": {"method": "r²SCAN", "program": "dft", "energy_above_hull_meV_per_atom": 28, "magnetic_order": "antiferromagnetic"}, "notes_on_the_results": {"notes": ["Every transition is moved up by 1.90 eV, which makes the least direct gap 2.66 eV, as in HSE06. The band gap in HSE06 is 2.47 eV, and without phonons nothing is absorbed between the two.", "The transition across r²SCAN's least direct gap is forbidden or nearly so: its Kane energy 2|p|²/m is under 0.01 eV. No transition at that point up to 3.0 eV higher has a mean Kane energy of 1 eV.", "Some polarisation reaches 1 per μm at 2.70 eV, but from 3.01 to 3.18 eV none does, and only at 3.39 eV do they all. The first polarisation lies at 59° from b and the last at 11° from c, 52° apart. In between, the strongest absorption falls back to 0.28 per μm, at 3.06 eV.", "Up to 10 eV, the mean ε₂, smoothed by 0.1 eV, has peaks of 0.24 at 2.9 eV and 7.5 at 6.9 eV.", "The mean index rises by 0.1118 from 656 to 486 nm, for an Abbe number of 13.2, which doesn't count, since the crystal absorbs at or near those wavelengths.", "Sunlight (AM1.5G) offers 6.5 mA/cm² above the band gap of 2.47 eV, of which a film 500 nm thick on a mirror, with no reflection at its front, absorbs 2.6 by direct transitions. With only the radiative loss of a perfect absorber with that gap, a film's efficiency would be 5.2%. That is as uncertain as the absorption near the edge.", "The shift exceeds the gap that it corrects, so the strength of the absorption near the edge is uncertain. Where that absorption is strong, the index is uncertain too, even at long wavelengths. In a magnet one shift for all transitions is crude, and those within an ion's own shell, which colour many such crystals, are missing. If p, d or f levels of Pt form a band edge, spin–orbit coupling mixes them, which can brighten a weak or forbidden transition, though not one that parity forbids, and can shrink the spread between polarisations.", "A weaker band lies below the main absorption, and the onset at 1 per μm may be either's.", "The remaining notes are on the crystal's structure and ground state.", "The crystal's relaxation moved far from the starting structure.", "Without a U, the gap in r²SCAN of a compound with moments on an open d shell can be several times too narrow."]}, "run_times": {"this_property": ["HSE06 single point with band energies (22 atoms, 24 k-points, bands at 8 k-points, spin-polarised): 63 s on 16 vCPUs (AMD EPYC).", "r²SCAN single point with independent-particle optics (22 atoms, 120 k-points, 216 bands, k·p interpolation between the k-points, spin-polarised): 2.1 min on 16 vCPUs (AMD EPYC).", "r²SCAN single point with independent-particle optics (22 atoms, 120 k-points, 1 k-point for the optics, 49 empty bands, spin-polarised): 55 s on 16 vCPUs (AMD EPYC).", "Together these used 65 vCPU-minutes."]}}